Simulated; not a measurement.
{"formula": "Pt2Ag3Au3", "space_group": "Immm", "property": "electric field gradients and quadrupole couplings", "method": {"name": "r²SCAN", "program": "dft", "known_error": "These runs use's own PAW data, which differ from the ground state's."}, "notes": ["The gradients are for atoms at rest. Vzz is the tensor's principal value of largest size. A coupling is the size of eQVzz/h, for the isotope's tabulated quadrupole moment Q (Stone, IAEA, INDC(NDS)-0833, 2021). A site's number counts its element's sites in the structure's order.", "Spin–orbit coupling is left out, which can move the gradients at and beside Pt and Au. In our tests it moved some heavy elements' by next to nothing, and Bi's in Bi₂Se₃ by over half."], "caution": "Some of these results are doubtful; see the notes after them.", "values": {"sites": {"Pt": {"Vzz_1e21_V_per_m2": null}, "Ag1": {"Vzz_1e21_V_per_m2": -2.28, "asymmetry": 0.37}, "Ag2": {"Vzz_1e21_V_per_m2": -0.79, "asymmetry": 0.23}, "Au1": {"Vzz_1e21_V_per_m2": 6.45, "asymmetry": 0.02, "Vzz_axis": "along b", "isotope": "197Au", "quadrupole_coupling_size_MHz": 85.3, "highest_NQR_line_MHz": 42.7}, "Au2": {"Vzz_1e21_V_per_m2": -3.64, "asymmetry": 0.94, "Vzz_axis": "along c", "isotope": "197Au", "quadrupole_coupling_size_MHz": 48.1, "highest_NQR_line_MHz": 27.4}}}, "structure": {"cell": {"a": 4.019, "b": 4.091, "c": 16.29}, "sites": [["Pt", "4i", 0, 0, 0.2506], ["Ag", "2a", 0, 0, 0], ["Ag", "4j", 0.5, 0, 0.1278], ["Au", "2c", 0.5, 0.5, 0], ["Au", "4j", 0.5, 0, 0.3725]], "relaxed_in": "r²SCAN", "starting_structure": "a calculated one from the Alexandria database"}, "ground_state": {"method": "r²SCAN", "program": "dft", "energy_above_hull_meV_per_atom": 35, "magnetic_order": "none"}, "notes_on_the_results": {"notes": ["In 10²¹ V/m², Vzz comes out as −0.41 (asymmetry 0.14) at Pt. That isn't given as a value, since it changes much with the k-points.", "By Löwdin's projections in the DFT code, Au1's d orbitals hold 9.79 electrons, and dxy + dx²−y² − (dxz + dyz)/2 − dz² is −0.01, with z along the axis of Vzz; Au2's d orbitals hold 9.75 electrons, and dxy + dx²−y² − (dxz + dyz)/2 − dz² is +0.02, with z along the axis of Vzz. These counts move charge from anions to cations, so they compare only between sites with like neighbours, and to about 0.03 electron. A positive imbalance makes Vzz more positive, but uneven p orbitals, which aren't counted, often outweigh it.", "The gradient at Au1 and Au2 is less sure than the known error says. Those of linear gold(I) were 11 to 38% too small, and those of square-planar gold(III) up to 1.9 mm/s off, most of all where the measured one is near zero.", "At Ag1 and Ag2, a coarser mesh of k-points may change the gradient by up to a quarter, or by 0.04 × 10²¹ V/m² where it is small.", "Where the asymmetry is near 1, Vzz's sign and axis say little."]}, "run_times": {"this_property": ["r²SCAN single point with electric field gradients (8 atoms, 3,087 k-points): 3.6 min on 4 vCPUs (Intel Xeon).", "r²SCAN single point with electric field gradients on a coarser k-mesh as a check (8 atoms, 1,600 k-points): 1.9 min on 4 vCPUs (Intel Xeon).", "r²SCAN single point (8 atoms, 675 k-points): 37 s on 4 vCPUs (AMD EPYC).", "Together these used 24 vCPU-minutes."]}}